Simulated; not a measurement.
{"formula": "Tl2UTe2O8", "space_group": "P-1", "property": "orbital make-up of the electronic states", "method": {"name": "r²SCAN, with Löwdin's projections of the states", "program": "our DFT code", "known_error": "In our tests on 61 crystals, our DFT code and VASP agreed within 0.05 eV on a centre and 1 point on a share nine times in ten, but another choice of orbitals often changes a share by 10 to 60% of itself, and typically moves a centre by 0.1 eV, or by 0.3 for an early metal's d and 0.7 for a metal's p."}, "notes": ["Our DFT code projects the states on free atoms' orbitals, made orthogonal by Löwdin's method, and our own script averages over energy, so counts and shares are approximate.", "A shell's centre is the mean energy of the middle 80% of its filled states, over all its element's atoms, and its marks are the means around their 10% and 90% points. Its count includes its share of the bonds, so a formally empty shell has one too.", "What a shell has below the lowest energy that is counted, as in the 2s bands of N, O and F, is left out, so its count can be short.", "Energies are from the valence-band top, and states are counted down to −12 eV, or −17 for Tl 6s and Te 5s. A shell may have gaps between its marks, so its centre is a mean and needn't be a level. Weight in a distant band can pull a mark far out, and the centre too.", "In reality the 5f states of U are much changed by spin–orbit coupling and by correlation, which are left out, so their figures are only a rough guide.", "The shares of the highest filled and the lowest empty state are means over any states that are degenerate with them. Those within 0.3 eV can differ, since a flatter band nearby can outweigh that state.", "The rest of the states lies in shells that aren't named, such as most elements' outer s, or in no orbital, as between the atoms. Most metals' empty p shells aren't projected on, so their neighbours' counts and shares take in part of that weight.", "The d shell of U is wide enough to take in part of the neighbours' states, so its weight in the filled states can be too high.", "These states are calculated without spin–orbit coupling, which would split Te 5p and Tl 6p.", "The remaining notes are on the crystal's structure and ground state.", "Where empty 5f levels set the gap, that in r²SCAN can be far narrower than a hybrid functional's, and we haven't tested it against measurement.", "With spin–orbit coupling a gap in r²SCAN is usually too narrow, so it needn't be nearer the real one than the gap without."], "values": {"filled_shells": {"Tl 6s": {"electrons_per_atom": 1.8, "centre_eV": -2.83, "lower_mark_eV": -5.1, "upper_mark_eV": -0.4}, "Tl 6p": {"electrons_per_atom": 0.6, "centre_eV": -2.55, "lower_mark_eV": -5.0, "upper_mark_eV": -0.5}, "U 6d": {"electrons_per_atom": 1.7, "centre_eV": -3.78, "lower_mark_eV": -5.5, "upper_mark_eV": -2.2}, "U 5f": {"electrons_per_atom": 2.5, "centre_eV": -2.14, "lower_mark_eV": -3.7, "upper_mark_eV": -0.8}, "Te 5s": {"electrons_per_atom": 1.3, "centre_eV": -8.26, "lower_mark_eV": -10.3, "upper_mark_eV": -1.2}, "Te 5p": {"electrons_per_atom": 1.9, "centre_eV": -4.06, "lower_mark_eV": -5.7, "upper_mark_eV": -1.1}, "O 2p": {"electrons_per_atom": 4.7, "centre_eV": -2.57, "lower_mark_eV": -5.2, "upper_mark_eV": -0.8}}, "shares_within_0.3_eV_of_the_valence_band_top_percent": {"O 2p": 59, "Tl 6s": 20, "Te 5p": 5, "Te 5s": 5, "Tl 6p": 4, "U 5f": 3, "the rest": 3}, "shares_within_0.3_eV_of_the_conduction_band_bottom_percent": {"U 5f": 94, "O 2p": 3, "Te 5p": 1, "the rest": 1}, "shares_of_the_highest_filled_state_percent": {"O 2p": 58, "Tl 6s": 23, "Te 5s": 6, "Te 5p": 5, "Tl 6p": 4, "U 5f": 3, "the rest": 3}, "shares_of_the_lowest_empty_state_percent": {"U 5f": 98, "O 2p": 1, "Te 5p": 1}}, "structure": {"cell": {"a": 7.519, "b": 8.006, "c": 9.091, "alpha": 92.62, "beta": 108.17, "gamma": 108.26}, "sites": [["Tl", "2i", 0.0343, 0.413, 0.182], ["Tl", "2i", 0.2891, 0.4329, 0.5954], ["U", "2i", 0.1138, 0.9383, 0.2136], ["Te", "2i", 0.3344, 0.9063, 0.6327], ["Te", "2i", 0.3934, 0.287, 0.9832], ["O", "2i", 0.0113, 0.0821, 0.2983], ["O", "2i", 0.1643, 0.7885, 0.4316], ["O", "2i", 0.1718, 0.1404, 0.0461], ["O", "2i", 0.1811, 0.2997, 0.8098], ["O", "2i", 0.2184, 0.8016, 0.1247], ["O", "2i", 0.284, 0.7128, 0.7385], ["O", "2i", 0.4223, 0.1094, 0.377], ["O", "2i", 0.4279, 0.493, 0.1145]], "relaxed_in": "r²SCAN", "starting_structure": "a measured one from the Crystallography Open Database"}, "ground_state": {"method": "r²SCAN", "program": "our DFT code", "energy_above_hull_meV_per_atom": 0, "magnetic_order": "none"}, "run_times": {"this_property": ["Our DFT code, r²SCAN single point with density of states (26 atoms, 48 k-points, 504-point k-mesh for the density of states): 3.2 min on 16 vCPUs (AMD EPYC)."]}}